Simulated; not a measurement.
{"film": "amorphous In–Ga–Zn oxide (In:Ga:Zn = 2:1:3)", "defect": "one H in an oxygen vacancy", "method": "Plane-wave PAW DFT in VASP 6.6.1, with the potentials In_d, Ga_d_GW, Zn, O and H, at 450 eV, in a periodic amorphous cell of about 72 metal atoms, made self-consistent at the one k-point (¼, ¼, ¼). Each run begins with a rough one in PBEsol, which in a charged cell gives a BRMIX warning, as it starts from neutral atoms. Every run is a single point at a structure that r²SCAN relaxed in our DFT code, in a cell that a learned potential had quenched. A defect's structure is a minimum from a search about one site. It needn't be the lowest there, nor its charge the stable one. The cell has one defect for about 100 O, and a uniform background cancels any charge. Its O are matched to the perfect film's by the least movement, which also names any vacant site, and a distance from the defect is from the nearest of that site and its H. r²SCAN and LAK are meta-GGAs, and HSE06 is a screened hybrid. A quadrupole coupling, as NMR sees it, is C_Q = eQV_zz/h, where V_zz is the largest principal value in size of the electric field gradient at the nucleus, with the atoms at rest and no spin. η is that tensor's asymmetry, from 0 to 1, and near 1 the sign of C_Q means little. Q is 2.85783 for ²H, −25.58 for ¹⁷O, 772 for ¹¹⁵In, 107 for ⁷¹Ga and 122 for ⁶⁷Zn, in mb (Pyykkö, Mol. Phys. 116, 1328, 2018), the last good to 8%. The cores are frozen, so their polarisation is left out. The atoms described are any H, any hydroxyl's O, the nearest metal to any H on metal and, where electrons are trapped, the nearby metal or pair of metals whose spheres gain most s electrons in r²SCAN. Beside an H, those must also match the metals that hold the electrons in our DFT code. If that leaves no O or no metal, the most changed one is added, which is that within 4 Å whose 1s level the defect moves most, up or down. In, Ga and Zn count as bonded to O within 2.65, 2.35 and 2.5 Å, and to H within 2.45, 2.2 and 2.25, and H to O within 1.3.", "film's_making": "The film is modelled by 7 cubic, periodic and stoichiometric cells of 162 atoms, with no surface and no hydrogen of their own. A learned potential cooled each from a melt, at 10 K/ps from 1,900 to 700 K, at no pressure. 3 more of this film's cells were dropped for beginning to crystallise. r²SCAN relaxed the cells to zero pressure, though a cube keeps a shear stress of about 1 GPa, and aged them: it put a vacancy (neutral, and +2) or a proton at each O, or a hydride beside each metal atom, relaxed, undid that and relaxed again, and kept any form that was over 0.04 eV lower with no O–O or metal–metal bond. A wider search can still find lower ones. A sputtered or ALD film isn't made so, and its structure may differ.", "known_errors": "Against PySCF's r²SCAN with all electrons in 11 small molecules, the gradients at In, Ga and Zn were on average 10 to 12% too small with the usual potentials, and 2 to 4% with semicore ones, which free the next s and p shells. With either they were about 4% too small at O, and 3% too large at H. In four cells of amorphous InGaZnO₄, semicore potentials raised In's by 10%, Ga's by 9% and Zn's by 4%. No value here is corrected for that. In five defects' cells with the usual potentials, a cutoff of 600 eV or four k-points moved an element's in r²SCAN by under 1% on average. No larger cell was tried, and no second code has repeated a film.", "lab_check": "Against seven measured couplings of Zn, Ga and O in crystalline oxides and hydroxides, r²SCAN's median miss was 20%, which misses our bar of 15%, LAK's 20% and HSE06's 18%. r²SCAN's were 20 to 26% too small at three Ga, 43% at the one Zn, and up to 17% too large at three O. With semicore potentials, which we tried afterwards, its median miss was 18%. We found none at In or H, or in a film.", "series": "Quadrupole couplings: single H atoms in oxygen vacancies in amorphous In–Ga–Zn oxide (In:Ga:Zn = 2:1:3)", "cell": {"name": "cell 7, site 80", "atoms_with_no_defect": "In24 Ga12 Zn36 O90", "side_Å": 12.76, "film's_density_g/cm³": 6.06}, "charge": "−1", "hydrogen_is": "H on metal", "metals_about_the_vacant_site_in_the_perfect_film": "GaZn2", "atoms_within_4_Å_of_the_defect_or_described_below,_by_their_numbers_in_this_cell,_xyz_in_Å": "the vacant site: 0.68 -1.89 -0.98; H 161: 0.00 0.00 0.00; Ga 33: -1.09 -0.98 0.49; In 4: 1.37 -1.12 -2.16; In 16: 1.91 -2.49 0.14; Zn 65: 1.49 1.18 0.51; O 156: -0.38 -2.68 0.94; O 78: 1.64 1.06 -1.49; Zn 40: 0.37 -4.18 -2.07; O 100: -0.50 -0.78 -2.97; O 133: -0.13 2.46 1.06; O 151: 2.28 -0.46 1.34; O 74: -1.58 1.72 -1.34; O 146: -1.75 -0.47 2.11; O 123: -2.57 -1.27 -0.60; O 98: -1.50 -3.64 -1.86; Zn 50: -0.92 1.25 2.54; O 91: 1.66 -4.69 -0.51; O 109: 0.94 -3.23 -3.68; Zn 68: -2.11 -1.72 -2.45; Ga 34: -1.33 3.10 -0.18; In 13: 0.18 2.32 -2.47; O 105: 3.34 -0.66 -2.99; In 22: -2.04 -3.89 0.17; O 82: 4.16 -2.17 -0.18; O 85: 2.48 -3.24 2.01; Zn 64: 1.90 -1.44 2.95; Zn 69: -3.95 -0.09 -0.02; O 83: 2.74 2.52 1.33; O 121: 0.82 1.88 3.43", "about_this_form": ["This form is a minimum in r²SCAN, but not in HSE06. Relaxing it in HSE06 in our DFT code led to another structure, with a move of 0.9 Å and a formation energy about 0.3 eV lower. All values here, HSE06's included, are at r²SCAN's structure.", "Its H is bonded as at charge +1, and metals nearby trap the two further electrons. Except in Ga-rich films with no In, such forms nearly always lie over their site's form at +1 in HSE06, even with the Fermi level at the conduction edge.", "The film doesn't go back once this defect is undone, so its changes include a lasting rearrangement."], "nuclei": [{"nucleus": "²H of atom 161", "is": "an H on metal", "neighbours_(and_how_many_O_each_metal_has)": "Ga at 1.55 Å (3 O), Zn at 1.97 Å (4 O); nearest O at 2.46 and 2.68 Å", "C_Q_MHz": {"r²SCAN": 0.09, "LAK": 0.093, "HSE06": 0.091}, "η": {"r²SCAN": 0.1, "LAK": 0.1, "HSE06": 0.11}}, {"nucleus": "¹⁷O of atom 133", "is": "the most changed O within 4 Å", "neighbours_(and_how_many_O_each_metal_has)": "Ga at 1.85 Å (4 O), Zn at 2.06 Å (4 O), Zn at 2.13 Å (4 O), In at 2.17 Å (6 O)", "from_the_defect_Å": 2.68, "in_the_perfect_film": "Ga at 1.81 Å (4 O), Zn at 2.03 Å (4 O), In at 2.07 Å (5 O)", "moved_from_there_Å": 0.42, "in_the_perfect_film_in_r²SCAN": {"C_Q_MHz": -3.93, "η": 0.41}, "C_Q_MHz": {"r²SCAN": 2.55, "LAK": 2.46, "HSE06": 2.67}, "η": {"r²SCAN": 0.81, "LAK": 0.81, "HSE06": 0.78}}, {"nucleus": "⁷¹Ga of atom 33", "is": "the nearest metal to an H on metal", "neighbours": "O at 1.82, 1.86 and 1.90 Å; H at 1.55 Å; nearest metal Zn at 3.04 Å", "from_the_defect_Å": 1.55, "in_the_perfect_film": "O at 1.78, 1.84, 1.85 and 1.92 Å; nearest metal Zn at 3.04 Å", "moved_from_there_Å": 0.56, "in_the_perfect_film_in_r²SCAN": {"C_Q_MHz": 18.6, "η": 0.79}, "C_Q_MHz": {"r²SCAN": -17.0, "LAK": -17.0, "HSE06": -17.1}, "η": {"r²SCAN": 0.59, "LAK": 0.59, "HSE06": 0.63}}, {"nucleus": "¹¹⁵In of atom 4", "is": "a metal with a share of the trapped electrons", "neighbours": "O at 2.06, 2.19, 2.30 and 2.64 Å; nearest metal In at 2.73 Å", "from_the_defect_Å": 1.56, "in_the_perfect_film": "O at 2.02, 2.08, 2.10, 2.30 and 2.31 Å; nearest metal Zn at 3.24 Å", "moved_from_there_Å": 0.6, "s_electrons_gained_in_r²SCAN": 0.14, "in_the_perfect_film_in_r²SCAN": {"C_Q_MHz": -302, "η": 0.18}, "C_Q_MHz": {"r²SCAN": 331, "LAK": 339, "HSE06": 349}, "η": {"r²SCAN": 0.85, "LAK": 0.89, "HSE06": 0.85}}, {"nucleus": "¹¹⁵In of atom 16", "is": "a metal with a share of the trapped electrons", "neighbours": "O at 2.10, 2.30, 2.30, 2.39 and 2.43 Å; nearest metal In at 2.73 Å", "from_the_defect_Å": 1.76, "in_the_perfect_film": "O at 2.06, 2.06, 2.13, 2.19 and 2.21 Å; nearest metal Zn at 2.95 Å", "moved_from_there_Å": 0.35, "s_electrons_gained_in_r²SCAN": 0.1, "in_the_perfect_film_in_r²SCAN": {"C_Q_MHz": -201, "η": 0.98}, "C_Q_MHz": {"r²SCAN": -427, "LAK": -441, "HSE06": -449}, "η": {"r²SCAN": 0.27, "LAK": 0.26, "HSE06": 0.26}}], "other_atoms_within_4_Å": {"columns": "the atom (and its neighbours), its distance from the defect in Å, C_Q in MHz in the perfect film in r²SCAN, the same here in r²SCAN, LAK and HSE06, and η here in r²SCAN", "rows": ["Zn 65 (4 O and 1 H, was 4 O) 1.97 -17.2 14.1 14.4 14.2 0.12", "O 156 (In2GaZn, was InGaZn) 2.33 4.12 2.15 2.05 2.23 0.15", "O 78 (In2Zn2) 2.46 1.46 1.09 1.06 1.09 0.21", "Zn 40 (4 O, was 5 O) 2.56 6.2 10.8 11.0 10.9 0.37", "O 100 (In2Zn) 2.57 5.27 5.82 5.45 6.03 0.41", "O 151 (InZn3) 2.68 -2.07 2.07 1.98 2.06 0.92", "O 74 (InGaZn) 2.69 3.34 3.65 3.39 3.78 0.26", "O 146 (Ga2Zn, was GaZn2) 2.78 5.20 5.24 4.96 5.40 0.55", "O 123 (GaZn2) 2.93 4.47 4.01 3.78 4.17 0.47", "O 98 (In2Zn2) 2.94 2.03 2.00 1.90 2.12 0.70", "Zn 50 (4 O) 2.98 -26.9 23.4 23.7 24.0 0.14", "O 91 (In4Zn) 3.00 -0.80 -1.05 -0.98 -1.02 0.72", "O 109 (InGaZn2) 3.03 1.83 2.65 2.50 2.75 0.55", "Zn 68 (4 O) 3.16 19.5 20.4 20.7 20.9 0.57", "Ga 34 (4 O) 3.38 9.6 7.4 7.6 7.8 0.48", "In 13 (5 O) 3.39 159 206 203 216 0.29", "O 105 (In3Zn) 3.55 3.27 1.86 1.73 2.01 0.41", "In 22 (5 O) 3.57 286 -263 -261 -277 0.85", "O 82 (In2Zn2) 3.58 0.90 1.61 1.52 1.70 0.31", "O 85 (In2Zn2) 3.74 3.37 3.65 3.38 3.87 0.18", "Zn 64 (4 O) 3.79 30.5 27.6 28.1 28.2 0.76", "Zn 69 (3 O) 3.95 51.9 50.6 51.7 51.3 0.09", "O 83 (In2GaZn, was InGaZn) 3.96 4.24 3.25 3.03 3.41 0.62", "O 121 (In3Zn) 4.00 3.50 3.93 3.62 4.18 0.58"]}, "run_times": ["r²SCAN ground state, with core levels and field gradients, in VASP, 2 runs (162 atoms): 348 to 465 s each on 16 vCPUs (AMD EPYC, Intel Xeon).", "LAK ground state, with core levels and field gradients, in VASP (162 atoms): 719 s on 16 vCPUs (AMD EPYC).", "HSE06 ground state, with core levels and field gradients, in VASP (162 atoms): 2,796 s on 16 vCPUs (AMD EPYC)."]}